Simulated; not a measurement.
{"formula": "C13H9N3O", "space_group": "Cc", "property": "orbital make-up of the electronic states", "method": {"name": "r²SCAN+rVV10, with Löwdin's projections of the states", "program": "our DFT code", "known_error": "In our tests on 61 crystals, our DFT code and VASP agreed within 0.05 eV on a centre and 1 point on a share nine times in ten, but another choice of orbitals often changes a share by 10 to 60% of itself, and typically moves a centre by 0.1 eV, or by 0.3 for an early metal's d and 0.7 for a metal's p."}, "notes": ["Our DFT code projects the states on free atoms' orbitals, made orthogonal by Löwdin's method, and our own script averages over energy, so counts and shares are approximate.", "A shell's centre is the mean energy of the middle 80% of its filled states, over all its element's atoms, and its marks are the means around their 10% and 90% points. Its count includes its share of the bonds, so a formally empty shell has one too.", "Energies are from the valence-band top, and states are counted down to −12 eV. A shell may have gaps between its marks, so its centre is a mean and needn't be a level. Weight in a distant band can pull a mark far out, and the centre too.", "The shares of the highest filled and the lowest empty state are means over any states that are degenerate with them. Those within 0.3 eV can differ, since a flatter band nearby can outweigh that state.", "The rest of the states lies in shells that aren't named, such as most elements' outer s, or in no orbital, as between the atoms."], "caution": "Some of these results are doubtful; see the notes after them.", "values": {"filled_shells": {"C 2p": {"electrons_per_atom": 2.7, "centre_eV": -5.14, "lower_mark_eV": -9.8, "upper_mark_eV": -1.3}, "H 1s": {"electrons_per_atom": 0.7, "centre_eV": -6.3, "lower_mark_eV": -10.3, "upper_mark_eV": -3.4}, "O 2p": {"electrons_per_atom": 4.6, "centre_eV": -5.1, "lower_mark_eV": -9.6, "upper_mark_eV": -1.8}, "N 2p": {"electrons_per_atom": 3.3, "centre_eV": -4.13, "lower_mark_eV": -7.6, "upper_mark_eV": -0.3}}, "shares_within_0.3_eV_of_the_valence_band_top_percent": {"N 2p": 45, "C 2p": 37, "O 2p": 6, "H 1s": 1, "the rest": 11}, "shares_within_0.3_eV_of_the_conduction_band_bottom_percent": {"C 2p": 50, "N 2p": 44, "O 2p": 3, "the rest": 2}, "shares_of_the_highest_filled_state_percent": {"C 2p": 70, "N 2p": 17, "O 2p": 12, "the rest": 1}, "shares_of_the_lowest_empty_state_percent": {"C 2p": 49, "N 2p": 45, "O 2p": 3, "the rest": 2}}, "structure": {"cell": {"a": 6.312, "b": 10.433, "c": 15.534, "beta": 90.27}, "sites": [["C", "4a", 0, -0.0066, 0], ["C", "4a", 0.0277, 0.0256, 0.7542], ["C", "4a", 0.0712, 0.251, 0.0385], ["C", "4a", 0.0708, 0.1543, 0.7727], ["C", "4a", 0.1658, 0.0714, 0.2827], ["C", "4a", 0.1783, 0.0273, 0.0467], ["C", "4a", 0.2169, 0.1568, 0.0649], ["C", "4a", 0.2492, 0.1854, 0.82], ["C", "4a", 0.3402, 0.4935, 0.7086], ["C", "4a", 0.3443, 0.0393, 0.3293], ["C", "4a", 0.3566, 0.4128, 0.4717], ["C", "4a", 0.3875, 0.0895, 0.8487], ["C", "4a", 0.3937, 0.2835, 0.4928], ["H", "4a", 0.1051, 0.3501, 0.0543], ["H", "4a", 0.1298, 0.1707, 0.2685], ["H", "4a", 0.2887, 0.0448, 0.5695], ["H", "4a", 0.2833, 0.2842, 0.837], ["H", "4a", 0.2806, 0.2123, 0.4714], ["H", "4a", 0.4518, 0.1122, 0.3526], ["H", "4a", 0.4836, 0.1265, 0.1244], ["H", "4a", 0.4678, 0.3938, 0.9846], ["H", "4a", 0.464, 0.2724, 0.2494], ["O", "4a", 0.3889, 0.1975, 0.1073], ["N", "4a", 0.0622, 0.3674, 0.3965], ["N", "4a", 0.184, 0.4553, 0.4237], ["N", "4a", 0.185, 0.468, 0.6726]], "relaxed_in": "r²SCAN+rVV10", "starting_structure": "a measured one from the Crystallography Open Database"}, "ground_state": {"method": "r²SCAN+rVV10", "program": "our DFT code", "energy_above_hull_meV_per_atom": 294, "magnetic_order": "none"}, "notes_on_the_results": {"notes": ["What a shell has below the lowest energy that is counted, as in the 2s bands of N, O and F, is left out, so its count can be short. That limit may run through a band here, so the marks and centres of H 1s may depend on it.", "The remaining notes are on the crystal's structure and ground state.", "Its volume ends 8% smaller than in the measured structure from which it began. The calculation leaves out thermal and zero-point expansion.", "In our tests on crystals of molecules, so narrow a gap in r²SCAN+rVV10 was typically 25 to 40% narrower than HSE06's, which may itself be too narrow."]}, "run_times": {"this_property": ["Our DFT code, r²SCAN+rVV10 single point with density of states (52 atoms, 75 k-points, 400-point k-mesh for the density of states): 2.2 min on 16 vCPUs (AMD EPYC)."]}}